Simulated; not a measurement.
{"formula": "NaBaMnCl6", "space_group": "C2", "property": "band gap", "method": {"name": "HSE06, without phonons or spin–orbit coupling", "program": "dft", "known_error": "In our tests on 44 magnetic insulators of 3d metals, HSE06 missed the measured gap, mostly an edge of absorption, by 0.7 eV on average, and was usually too wide."}, "notes": ["The least direct gap is taken within one spin.", "HSE06's band edges were sought on its k-mesh, at points where the ground state's bands lie at or near their edges, and where its own levels pointed to a narrower gap. So a place that symmetry doesn't fix is usually taken from those bands, and is only rough.", "Coordinates of k are in the reciprocal axes of the conventional cell.", "The remaining notes are on the crystal's structure and ground state.", "r²SCAN+U+rVV10 can choose the wrong magnetic order, or give one to a crystal that really has none."], "caution": "The crystal's structure or ground state is in some doubt; see the notes after the results.", "structure": {"cell": {"a": 7.008, "b": 11.002, "c": 6.499, "beta": 92.91}, "sites": [["Na", "2a", 0, 0, 0], ["Ba", "2b", 0, 0.3153, 0.5], ["Mn", "2a", 0, 0.6477, 0], ["Cl", "4c", 0.1393, 0.7985, 0.2057], ["Cl", "4c", 0.1639, 0.5025, 0.1978], ["Cl", "4c", 0.2213, 0.1369, 0.2525]], "relaxed_in": "r²SCAN+U+rVV10 (U = 1.7 eV on Mn)", "starting_structure": "a calculated one from the Alexandria database"}, "values": {"band_gap_eV": 1.92, "gap_type": "indirect, but nearly direct", "valence_top_at": "near k = (0.27, 0, 0.08)", "conduction_bottom_at": "near k = (0, 0.67, 0.5)", "least_direct_gap_eV": 1.94, "least_direct_gap_at": "zone-boundary point k = (0, 1, 0.5)", "sizes_of_the_largest_moments_within_atomic_spheres_μB": {"Mn": 3.75}}, "ground_state": {"method": "r²SCAN+U+rVV10", "program": "dft", "energy_above_hull_meV_per_atom": 69, "band_gap_eV": 0.83, "magnetic_order": "ferromagnetic", "kind_of_order_is_decided_in_this_method": false}, "notes_on_the_results": {"notes": ["Both edges belong to the majority spin.", "The remaining notes are on the crystal's structure and ground state.", "The magnetic order is undecided, since the lowest states are too close to rank with confidence.", "The gap depends on the order: in r²SCAN+U+rVV10 and on the same k-points, another state, with opposed spins and no net moment, has a gap that is 0.08 eV wider."]}, "run_times": {"this_property": ["HSE06 single point with band energies (9 atoms, 36 k-points, bands at 7 k-points, spin-polarised): 54 s on 16 vCPUs (Intel Xeon)."]}}